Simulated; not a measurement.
{"formula": "Ba3Zn2Ga3", "space_group": "C2/m", "property": "plasma frequency and Fermi velocity", "method": {"name": "r²SCAN", "program": "The DFT code and BoltzTraP2 26.3.1", "known_error": "In our tests on 28 metals, its plasma frequencies missed the measured ones by 13% in the median and were mostly too high, most of all in the magnets Fe and FeSn, at 1.7 and 2.6 times the measured."}, "notes": ["BoltzTraP2 interpolated the bands from 1682 irreducible k-points. The sums over the Fermi surface are at 300 K, without spin–orbit coupling. The plasma frequency is Drude's, unscreened. All electrons are taken to have one mean free path λ, which isn't calculated. Correlations that make electrons heavier are left out."], "values": {"plasma_frequency_eV": 2.99, "rms_fermi_velocity_1e5_m_per_s": 4.3, "resistivity_times_mean_free_path_1e-16_ohm_m2": 26.1, "lowest_plasma_frequency_eV": 1.93, "highest_plasma_frequency_eV": 4.08, "resistivity_times_mean_free_path_along_best_axis_1e-16_ohm_m2": 15.8, "resistivity_times_mean_free_path_along_worst_axis_1e-16_ohm_m2": 54.5}, "structure": {"cell": {"a": 18.792, "b": 4.267, "c": 6.017, "beta": 97.12}, "sites": [["Ba", "2a", 0, 0, 0], ["Ba", "4i", 0.1462, 0, 0.5482], ["Zn", "4i", 0.2243, 0, 0.0771], ["Ga", "2d", 0, 0.5, 0.5], ["Ga", "4i", 0.3501, 0, 0.9353]], "relaxed_in": "r²SCAN", "starting_structure": "a calculated one from the Alexandria database"}, "ground_state": {"method": "r²SCAN", "program": "dft", "energy_above_hull_meV_per_atom": 83, "magnetic_order": "none"}, "notes_on_the_results": {"notes": ["The plasma frequency is 4.08 eV along b, 2.54 at 6° from a and 1.93 at 6° from the normal to the ab plane, with a root mean square of 2.99. On their own k-mesh, these sums have 0.56 states per eV and atom at the Fermi level.", "The resistivity times λ is 15.8 × 10⁻¹⁶ Ω m² along b, 30.0 at 3° from a and 54.5 at 3° from the normal to the ab plane, with a harmonic mean of 26.1."]}, "run_times": {"this_property": ["r²SCAN single point with band energies, 7 runs (8 atoms, 200 k-points): from 11 s (bands at 95 k-points) to 39 s (bands at 1,682 k-points) on 16 vCPUs (Intel Xeon), summing to 2.6 min.", "BoltzTraP2, band interpolation and Boltzmann transport, 4 runs (8 atoms, 7 bands): from 4 s (95 irreducible k-points) to 15 s (1,682 irreducible k-points) on 4 vCPUs (AMD EPYC), summing to 29 s.", "Together these used 44 vCPU-minutes."]}}